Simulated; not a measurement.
{"formula": "VFeNi14", "space_group": "P4/mmm", "property": "relaxed structure and formation energy", "method": {"name": "r²SCAN", "program": "dft", "known_error": "On magnetic metals in our tests, it missed measured formation enthalpies by 0.08 eV per atom and volumes by 2% on average. Its competing phases and elements may have used any of our builds. Put on one zero, their energies agreed within 0.13 meV per atom in nine of ten, but about one magnetic run in fifty ended in another state."}, "notes": ["A learned potential took the relaxation's first steps, and DFT finished it. No distortion of lower symmetry was looked for, except any that an order of spins or orbitals brings, so the crystal may be unstable against one.", "The hull is built from a list of measured and predicted phases of these elements, in the same method. Most of those were relaxed by a learned potential and then loosely by DFT, which in a few left the potential's cell as it was.", "In our tests the cohesive energies of 22 transition metals missed by 0.4 eV per atom on average, and a compound carries its elements' errors in proportion.", "The states at the Fermi level are averaged over about 0.1 eV.", "A label such as Ni1 counts that element's sites, in the structure's order.", "The formation energy is relative to bcc V, ferromagnetic bcc Fe and ferromagnetic fcc Ni.", "Our list of phases has no other structure of this formula, so none was compared.", "r²SCAN puts the magnetic metals Cr, Fe and Co too low in energy beside many of their compounds, so one that has been made can seem unstable, most of all where that element is among its competing phases. In our tests, the formation energies of CoSb, Co₂P, Zr₂Co, HfCo₂, FeGe, FeSi and Cr₃Si lay about 0.1 to 0.2 eV per atom above measured ones, but those of Pt's alloys with Cr or Fe (CrPt₃, FePt, FePt₃ and Fe₃Pt) lay about as far below.", "r²SCAN can give a metal moments that are too large, or that the real one lacks, and can choose the wrong order."], "values": {"formation_energy_eV_per_atom": -0.058, "energy_above_hull_meV_per_atom": 32, "cohesive_energy_eV_per_atom": 4.71, "band_gap_eV": 0.0, "states_at_fermi_level_per_eV_per_atom": 1.17, "unenhanced_sommerfeld_coefficient_mJ_per_K2_per_mol_of_atoms": 2.75, "density_g_per_cm3": 9.0, "volume_Å3_per_atom": 10.71, "magnetic_order": "ferrimagnetic", "kind_of_order_is_decided_in_this_method": true, "net_moment_μB_per_formula_unit": 10.83, "dimensions_of_bonding": 3, "is_polar": false, "nearest_neighbours_Å": {"Ni–Ni": 2.47, "V–Ni": 2.47, "Fe–Ni": 2.48}, "neighbours": {"V": "12 Ni (8 at 2.47 and 4 at 2.48 Å) [cuboctahedron]", "Fe": "12 Ni at 2.48 Å [cuboctahedron]", "Ni1, Ni2 and Ni3": "12 Ni at 2.47 to 2.48 Å [cuboctahedron]", "Ni4": "8 Ni at 2.48 Å, 2 V at 2.48 Å and 2 Fe at 2.48 Å [cuboctahedron]", "Ni5": "10 Ni (6 at 2.47 and 4 at 2.48 Å), 1 V at 2.47 Å and 1 Fe at 2.48 Å [cuboctahedron]"}, "shortest_distances_of_other_pairs_Å": {"V–Fe": 3.51}, "lowest_mixture_of_other_formulas": [{"formula": "FeNi8", "space_group": "I4/mmm", "share_of_atoms": 0.562, "formation_energy_eV_per_atom": -0.06, "structure_is_from": "Alexandria"}, {"formula": "VNi3", "space_group": "I4/mmm", "share_of_atoms": 0.25, "formation_energy_eV_per_atom": -0.223, "structure_is_from": "the Materials Project"}, {"formula": "Ni", "share_of_atoms": 0.188}], "energy_above_that_mixture_meV_per_atom": 32}, "structure": {"cell": {"a": 4.958, "c": 6.971}, "sites": [["V", "1a", 0, 0, 0], ["Fe", "1c", 0.5, 0.5, 0], ["Ni", "1b", 0, 0, 0.5], ["Ni", "1d", 0.5, 0.5, 0.5], ["Ni", "2e", 0, 0.5, 0.5], ["Ni", "2f", 0, 0.5, 0], ["Ni", "8r", 0.2496, 0.2496, 0.2507]], "relaxed_in": "r²SCAN", "before_relaxation": {"source": "a calculated one from the Alexandria database", "space_group": "P4/mmm", "cell": {"a": 5.01, "c": 7.023}, "sites": [["V", "1a", 0, 0, 0], ["Fe", "1c", 0.5, 0.5, 0], ["Ni", "1b", 0, 0, 0.5], ["Ni", "1d", 0.5, 0.5, 0.5], ["Ni", "2e", 0, 0.5, 0.5], ["Ni", "2f", 0, 0.5, 0], ["Ni", "8r", 0.2498, 0.2498, 0.2495]]}}, "run_times": {"relaxation_and_ground_state": ["The learned potential PET-OMat, first guess at the structure, which DFT may not use (16 atoms): 6 s on 4 vCPUs (AMD EPYC).", "r²SCAN single point (16 atoms, 64 k-points, spin-polarised): 2.8 min on 4 vCPUs (Intel Xeon).", "r²SCAN single point, 3 runs (32 atoms, 128 k-points, spin-polarised, light settings): 39 s to 2.0 min each on 16 vCPUs (Intel Xeon), summing to 3.4 min.", "r²SCAN relaxation, 4 runs (spin-polarised): from 22 s (16 atoms, 216 k-points, 4 steps) to 6.7 min (32 atoms, 490 k-points, 5 steps) on 16 vCPUs (Intel Xeon), summing to 16 min.", "r²SCAN single point, 3 runs (16 atoms, 256 k-points, light settings): from 29 s to 55 s (spin-polarised) on 4 vCPUs (Intel Xeon), summing to 2.3 min.", "r²SCAN single point, 6 runs (spin-polarised): from 29 s (32 atoms, 128 k-points, light settings) to 5.2 min (64 atoms, 64 k-points, light settings) on 16 vCPUs, summing to 12 min.", "r²SCAN single point with band energies (16 atoms, 1,200 k-points, bands at 144 k-points, spin-polarised): 77 s on 16 vCPUs (Intel Xeon).", "Together these used 9.1 vCPU-hours."]}}